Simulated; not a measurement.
{"formula": "Ca3Ni4As4", "space_group": "Immm", "property": "Bader charges", "method": {"name": "r²SCAN, with Bader's analysis of the density", "program": "our DFT code", "known_error": "In our tests on over 100 crystals, our DFT code's and VASP's mean charges of an element differed by 0.01 e in the median, and by about 0.3 e at most, in perchlorates, where our DFT code's match a calculation with all the electrons."}, "notes": ["Sites are numbered by element in the order of the structure's list, and are given only where an element's atoms differ by 0.05 e or more.", "A Bader charge is not an oxidation state: in a salt it's usually smaller, and in an alloy it also counts how the atoms share the space.", "Our own script averages the atoms' charges, and gives any maximum of the density on a bond between two like atoms of a non-metal or metalloid to those atoms.", "Electrons between the atoms, as in an electride, count as an atom's unless the density has a maximum there."], "structure": {"cell": {"a": 4.035, "b": 4.068, "c": 23.695}, "sites": [["Ca", "2a", 0, 0, 0], ["Ca", "4j", 0.5, 0, 0.1495], ["Ni", "4i", 0, 0, 0.2495], ["Ni", "4j", 0.5, 0, 0.4018], ["As", "4i", 0, 0, 0.4442], ["As", "4j", 0.5, 0, 0.3043]], "relaxed_in": "r²SCAN", "starting_structure": "a calculated one from the Open Quantum Materials Database"}, "values": {"mean_charges_e": {"Ca": 1.41, "Ni": -0.2, "As": -0.85}, "charges_of_unlike_sites_e": {"Ni1": -0.04, "Ni2": -0.37, "As1": -0.95, "As2": -0.76}, "mean_basin_volumes_Å3": {"Ca": 13.2, "Ni": 15.6, "As": 23.2}}, "ground_state": {"method": "r²SCAN", "program": "our DFT code", "energy_above_hull_meV_per_atom": 1, "magnetic_order": "none"}, "run_times": {"this_property": ["Our DFT code, r²SCAN single point with Bader charges (11 atoms, 560 k-points): 19 s on 16 vCPUs (AMD EPYC)."]}}